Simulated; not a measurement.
{"property": "capture of carriers at a defect's level", "host": "Hf₀.₅Zr₀.₅O₂ in hafnia's polar orthorhombic form, with Hf and Zr in alternate (001) planes", "formula": "HfZrO4", "space_group": "Pc", "defect": "F on a site of O next to Y on a site of Hf", "symbol": "F_O–Y_Hf", "level": "(0/-1)", "lies_on": "site 1 of O's 4 kinds (1 Hf and 2 Zr at a mean 2.11 Å in the crystal)", "method": "Every value is calculated by DFT, and not measured, in our plane-wave PAW DFT code. Each is under its method's name: the screened hybrid HSE06; DD-r²SCAN, which is r²SCAN with a share of 1/ε∞ = 0.205 of unscreened exact exchange; the middle-range hybrid HISS; or plain r²SCAN, whose gap is too narrow. The cell has 144 sites, on r²SCAN's lattice, with one mean-value k-point and smooth cutoffs centred on 510 eV (HSE06 and HISS) and 570 eV (DD-r²SCAN and r²SCAN). Each charge's start came from a search of many sites, shapes and spins in r²SCAN and HSE06, on an earlier build. HSE06 relaxed those starts. To find two states that a downhill path joins, one charge's structure is then given the other charge and relaxed. Each method relaxed both states at those spins, and followed each along the line through the minima, with closed shells kept unpolarised. Lower electronic states were searched for at both minima's structures, and not at the other points. The points take a looser SCF tolerance than the default, which moved a test's energy by under 0.2 meV. Where the carrier leaves its orbital on the defect, the difference of the two curves is extended as a straight line. Levels have Kumagai and Oba's correction (Phys. Rev. B 89, 195205), and count from that method's own band edges. The ions beyond the cell are added, as a second vibration that a point charge displaces, to the relaxation energies, Huang–Rhys factors, light, barriers and cross-sections. Cross-sections follow Alkauskas, Yan and Van de Walle (Phys. Rev. B 90, 075202), on each method's anharmonic curves. All take HSE06's electron–phonon coupling with the bands within 26 meV of the edge, uncorrected for the cell's charge, and a point charge's Sommerfeld factor at HSE06's harmonic mean mass. That analysis is by our own code. There is no spin–orbit coupling, dispersion term, vibrational entropy or narrowing of the gap by vibrations.", "lab_check": {"result": "This kind missed most of the marks that were set before it was compared with measurements. Only its levels passed. The figures are HSE06's, mostly for Si, Ge and GaN, and no gate oxide or silicon nitride was checked.", "levels": "Passed in HSE06 and DD-r²SCAN, and missed in the other two. 55 of 57 were found, and missed by 0.13 eV on average (10% of the gap), and by up to 0.67. DD-r²SCAN's missed by 0.13, HISS's by 0.18 and r²SCAN's by 0.28. Differences within a host missed by 0.14 eV, which is 90% of their mean size, though those over 0.2 eV had the right sign in 93% of pairs. The only three in oxides (Ga₂O₃ and ZnO) were all about 0.4 eV too shallow (34 to 71% of their depth). HSE06's gaps of GaN and AlN are 8% too narrow, and the other hybrids' 5 to 16% too wide. Oxides' gaps may be further off.", "relaxation_energies": "Missed. 20 were too large by 0.17 eV on average (53% of the measured mean), as an offset and not a factor, and the other hybrids' were larger still. In GaN about 0.07 eV of that comes from how the measured ones are defined. Changes within a host were good to 28%, and those over 0.1 eV had the right sign in 96% of pairs. Ten phonon energies were 37% too low, largely as they leave out the ions beyond the cell.", "light": "Missed. All 16 energies were too low, by 0.45 eV on average (17%; DD-r²SCAN's missed by 12% and HISS's by 11%) and by up to 1.3 in ZnO, though changes over 0.2 eV within a host all had the right sign. Ten widths in GaN were within 11% on average, but their order was unreliable.", "cross_sections": "Missed badly. 30 of 44 got a value. The 16 that release under three times their relaxation energy were off by a median factor of 10, and by up to 10⁵. The other 14 were off by a median factor of about 6,000, and by up to 10¹⁰ or more, nearly all too low, as were all 7 at attractive centres.", "barriers": "Missed. The cross-sections' own had a value for only 11, which missed by 0.02 eV on average, or as much as their size. Of the 16 classical barriers on the curves, 8 were under 0.1 eV, and the rest were 0.12 to 2.3 eV. So a high barrier or a small cross-section here doesn't show that the real capture is slow."}, "known_error": "A random sample, of 69 levels of 25 defects, was repeated in HSE06 in a cell about twice as large, at one k-point. In gaps over 2 eV the levels moved by 0.3% of the gap on average, the relaxation energies by 1.5% of their mean and the barriers by 5% of theirs. In narrower gaps those were 1.3%, 7% and 27%, the last mostly in a few cases. Cross-sections typically moved under twofold, but at worst by over 10⁵ (in Ge). By the later, fuller set of those repeats, about one in nine distances between the minima, and one in seven Huang–Rhys factors, moved by 10% or more. Searching 26 crossings in all coordinates changed their barriers by about 20% of their mean, and lowered 5 by over 0.1 eV. In a small cell, VASP's HSE06 repeated 172 sums of the two relaxation energies to 0.3% of their mean in the wider gaps, and to 0.5% in the narrower. In one more it ended in another electronic state, and was 55% higher. A barrier that rests on an extended curve is rough. Searching 61 defects again, with three times the random moves, found a lower state at 7 of their 183 stable charges (4%).", "definitions": "Q is the mass-weighted distance along the straight line from the higher charge's minimum (x = 0) to the lower's (x = 1). A charge's relaxation energy is its energy at the other's structure above its own minimum. Its phonon energy is from the cell's curvature along Q about that minimum, and its Huang–Rhys factor counts the phonons in its relaxation. A barrier on the curves is the least classical energy at which the two states meet, with the carrier at its band's edge. Tunnelling or a crossing off the line can make a real activation energy far lower, and a repulsive centre's field adds to it. Marcus's is (released − λ)²/4λ, for the mean relaxation energy λ, where the two are within twofold. A capture is inverted if it releases more than the final charge's relaxation energy. Light's energies are vertical ones, between the level and that band's edge. They're given where they lie in the gap and both charges keep the carrier on the defect, and don't show that it glows. A width is at half height, for a Gaussian. It takes one vibration along the line for all those in the cell, and so is narrower than they would give wherever soft and stiff ones both take part. A cross-section is for direct capture by many phonons alone, into one final structure, and is the coefficient over √(3kT/m), with the density-of-states mass. It leaves out capture through excited or hydrogen-like states, other vibrations, Auger capture and light, so a real one can be far larger. The carrier is taken to be in its band, though many oxides trap holes by themselves. A host's atom between the sites, with an empty site beside it, has sometimes just swung aside by about 1 Å, with its bonds whole. A small v is a vacancy.", "notes_with_values_in_HSE06_unless_they_name_another_method": ["In this host HSE06 traps a hole with no defect, about 0.35 eV from its band's edge. So a defect binds one only by as much as its level is deeper than that.", "Some of these results are doubtful; see the notes after them."], "band_gap_eV": {"HSE06": 5.62, "DD-r²SCAN": 6.33, "HISS": 6.49, "r²SCAN": 4.47}, "level_above_valence_band_eV": {"HSE06": 5.32, "DD-r²SCAN": 5.71, "HISS": 6.01, "r²SCAN": 4.48}, "distance_between_the_minima_u½Å": {"HSE06": 2.16, "DD-r²SCAN": 2.18, "HISS": 1.84, "r²SCAN": 2.02}, "longest_move_of_an_atom_Å": {"HSE06": 0.2, "DD-r²SCAN": 0.2, "HISS": 0.17, "r²SCAN": 0.19}, "part_of_each_relaxation_energy_from_ions_beyond_the_cell_eV": 0.29, "states": [{"charge": 0, "net_spin_μB": 0, "structure_in_HSE06": "One F lies on a 3-fold site of O, with 2 Zr at 2.13 to 2.25 Å, 1 Y at 2.34 Å and 4 O at 2.56 to 2.69 Å. One Y lies on a 7-fold site of Hf, with 6 O at 2.15 to 2.33 Å and 1 F at 2.34 Å. Those two atoms are 2.34 Å apart.", "relaxation_energy_eV": {"HSE06": 1.07, "DD-r²SCAN": 1.13, "HISS": 1.09, "r²SCAN": 0.93}, "phonon_energy_meV": {"HSE06": 38, "DD-r²SCAN": 39, "HISS": 45, "r²SCAN": 36}, "Huang_Rhys_factor": {"HSE06": 24.0, "DD-r²SCAN": 25.0, "HISS": 21.0, "r²SCAN": 21.0}}, {"charge": -1, "net_spin_μB": 1, "structure_in_HSE06": "One F lies on a 3-fold site of O, with 2 Zr at 2.17 to 2.23 Å, 1 Y at 2.32 Å and 4 O at 2.55 to 2.69 Å. One Y lies on a 7-fold site of Hf, with 7 O at 2.15 to 3.00 Å and 1 F at 2.32 Å. Those two atoms are 2.32 Å apart.", "relaxation_is_a_rough_one_from_an_extended_curve_in": "HSE06, DD-r²SCAN, HISS and r²SCAN", "relaxation_energy_eV": {"HSE06": 0.87, "DD-r²SCAN": 0.94, "HISS": 0.9, "r²SCAN": 0.78}, "phonon_energy_meV": {"HSE06": 34, "DD-r²SCAN": 36, "HISS": 42, "r²SCAN": 29}, "Huang_Rhys_factor": {"HSE06": 20.0, "DD-r²SCAN": 22.0, "HISS": 18.0, "r²SCAN": 20.0}}], "electron_capture": {"reaction": "F_O–Y_Hf(0) + e⁻ → F_O–Y_Hf(-1)", "centre": "neutral", "energy_released_eV": {"HSE06": 0.3, "DD-r²SCAN": 0.62, "HISS": 0.48, "r²SCAN": -0.01}, "barrier_rests_on_an_extended_curve_in": "HSE06, DD-r²SCAN, HISS and r²SCAN", "barrier_on_the_curves_eV": {"DD-r²SCAN": 0.03, "HISS": 0.06}, "Marcus's_barrier_eV": {"HSE06": 0.11, "DD-r²SCAN": 0.04, "HISS": 0.07, "r²SCAN": 0.22}, "absorbed_light_that_frees_the_carrier_eV": {"HSE06": 1.38, "DD-r²SCAN": 1.74, "HISS": 1.58, "r²SCAN": 0.93}, "direct_multiphonon_cross_section_at_300_K_cm²": {"HSE06": 1.1e-15, "DD-r²SCAN": 1.5e-14, "HISS": 4.4e-15, "r²SCAN": 1.2e-17}, "its_range_among_the_hybrids_in_decades": 1.1, "in_HSE06": {"coupling_eV_per_u½Å": 0.057, "coupling_taken_at": "F_O–Y_Hf(-1)", "Sommerfeld_factor_at_300_K": 1.0, "coefficient_at_300_K_cm³_per_s": 9.8e-09, "cross_section_cm²": {"150 K": 5.5e-16, "450 K": 1.8e-15}, "its_activation_energy_near_300_K_eV": 0.03}}, "hole_capture": {"reaction": "F_O–Y_Hf(-1) + h⁺ → F_O–Y_Hf(0)", "centre": "attractive", "energy_released_eV": {"HSE06": 5.32, "DD-r²SCAN": 5.71, "HISS": 6.01, "r²SCAN": 4.48}, "barrier_on_the_curves_eV": {"HSE06": "over 2.5", "DD-r²SCAN": "over 2.5", "HISS": "over 2.5", "r²SCAN": "over 2.5"}, "Marcus's_barrier_eV": {"HSE06": "over 2.5", "DD-r²SCAN": "over 2.5", "HISS": "over 2.5", "r²SCAN": "over 2.5"}, "emitted_light_eV": {"HSE06": 4.24, "DD-r²SCAN": 4.59, "HISS": 4.92, "r²SCAN": 3.54}, "its_width_at_0_K_eV": {"HSE06": 0.56, "DD-r²SCAN": 0.57, "HISS": 0.58, "r²SCAN": 0.54}, "doubts_on_the_cross_section": "In HSE06 the capture releases over three times its relaxation energy, where one vibration gives far too little, and other routes usually take over. An attractive centre often captures much faster through its hydrogen-like states.", "direct_multiphonon_cross_section_at_300_K_cm²": {"HSE06": "under 1e-24", "DD-r²SCAN": "under 1e-24", "HISS": "under 1e-24", "r²SCAN": "under 1e-24"}, "in_HSE06": {"coupling_eV_per_u½Å": 0.012, "coupling_taken_at": "F_O–Y_Hf(-1)", "Sommerfeld_factor_at_300_K": 9.0}}, "agreement_between_methods": {"the_level_lies": {"in the gap's upper half": "HSE06, DD-r²SCAN and HISS", "outside the gap": "r²SCAN"}, "the_lower_barrier_on_the_curves_is": {"the electron's": "HSE06, DD-r²SCAN, HISS and r²SCAN"}, "the_electron's_capture_is": {"not inverted": "HSE06, DD-r²SCAN, HISS and r²SCAN"}, "the_hole's_capture_is": {"inverted": "HSE06, DD-r²SCAN, HISS and r²SCAN"}, "range_of_λ_among_the_hybrids_as_percent_of_its_mean": 6}, "atoms_in_HSE06": {"orbital_that_takes_the_carrier": "By Löwdin's projections at x = 0.5 and one k-point, which can make like atoms differ, it has 48% on Zr1 (mostly d), 13% on Zr3 (mostly d) and 7% on Hf1 (mostly d), and 21% on the half of the atoms that is furthest from the defect.", "bonds_and_near_distances_that_change_most_Å_from_0_to_-1": ["O7–Y1 3.180 → 2.999", "O12–Hf2 2.300 → 2.138", "O10–Zr1 2.244 → 2.398", "O11–Zr1 2.093 → 2.163", "Zr1–O7 2.147 → 2.215", "O12–Zr1 2.111 → 2.172"], "columns": "atom | place at x = 0, in Å from the defect's middle | move to x = 1, in Å | moments at x = 0 and 1, in μB | Bader charges likewise", "nearest_atoms": ["F1 | 0.29 0.53 1.00 | 0.00 -0.01 0.02 | 0.00 0.01 | -0.83 -0.83", "Y1 | -0.29 -0.53 -1.00 | -0.02 0.03 0.03 | 0.00 0.00 | 2.28 2.28", "Zr1 | -0.65 2.32 1.65 | -0.09 -0.01 0.06 | 0.00 0.46 | 2.75 2.41", "O1 | -1.18 1.30 -1.73 | -0.01 -0.01 -0.06 | 0.00 0.00 | -1.38 -1.38", "O2 | -1.67 -1.56 0.39 | 0.01 -0.04 0.00 | 0.00 0.00 | -1.39 -1.39", "O3 | 0.88 -1.96 -2.26 | -0.01 0.02 0.01 | 0.00 0.00 | -1.40 -1.40", "Zr2 | 2.15 -0.56 1.65 | 0.00 0.01 0.00 | 0.00 0.00 | 2.74 2.73", "O4 | 1.55 0.56 -1.73 | 0.00 0.00 0.02 | 0.00 0.00 | -1.38 -1.38", "O5 | -1.90 -1.58 -2.25 | 0.00 0.01 0.00 | 0.00 0.00 | -1.39 -1.39", "O6 | 1.06 -1.83 0.37 | 0.00 0.00 0.01 | 0.00 0.00 | -1.39 -1.39", "O7 | -2.27 1.17 0.82 | 0.01 -0.12 -0.13 | 0.00 0.04 | -1.38 -1.39", "O8 | 2.87 1.16 0.85 | 0.00 0.01 0.00 | 0.00 0.00 | -1.37 -1.37", "O9 | 1.50 0.50 3.41 | 0.00 -0.01 0.02 | 0.00 0.00 | -1.38 -1.38", "O10 | 0.97 3.14 0.33 | 0.02 0.05 -0.03 | 0.00 0.01 | -1.39 -1.39", "O11 | 0.78 3.20 2.89 | 0.04 0.00 0.01 | 0.00 0.01 | -1.39 -1.39", "O12 | -1.84 3.56 2.87 | 0.06 0.16 0.11 | 0.00 0.05 | -1.38 -1.42", "Hf1 | -2.89 2.18 4.16 | 0.02 0.03 -0.02 | 0.00 0.10 | 2.78 2.71", "Hf2 | -0.23 4.57 4.17 | 0.01 0.00 0.00 | 0.00 0.02 | 2.78 2.77", "Zr3 | -3.24 4.58 1.59 | 0.03 -0.07 0.01 | 0.00 0.12 | 2.74 2.67"]}, "curves_in_HSE06": {"columns": "x | Q in u½Å | the cell's energy in eV above its own minimum, of F_O–Y_Hf(0) | of F_O–Y_Hf(-1). Brackets mark a point that the curve leaves out, as one charge's electrons are changing their state there or before it, and a dash one that wasn't obtained.", "points": ["-1.79 | -3.86 | 2.613 | (2.827)", "-1.32 | -2.86 | 1.407 | (1.654)", "-0.87 | -1.88 | 0.603 | (0.878)", "-0.42 | -0.91 | 0.140 | (0.437)", "0.00 | 0.00 | 0.000 | (0.295)", "0.25 | 0.54 | 0.049 | (0.257)", "0.50 | 1.08 | 0.197 | 0.142", "0.75 | 1.62 | 0.442 | 0.039", "1.00 | 2.16 | 0.787 | 0.000", "1.49 | 3.20 | 1.742 | 0.168", "1.91 | 4.11 | 2.877 | 0.616", "2.34 | 5.05 | 4.367 | 1.411", "2.79 | 6.03 | 6.245 | 2.609"]}, "host_crystal": {"primitive_cell_Å": ["0.0000 5.0511 0.0000", "-0.0077 0.0000 5.0781", "5.2654 0.0000 -0.0080"], "supercell_matrix": [[-2, 1, -1], [1, -2, -1], [-1, -2, 1]], "nearest_image_Å": 12.5, "means_over_directions_in_r²SCAN": {"optical_permittivity": 4.88, "static_permittivity": 23.6, "mean_longitudinal_optical_phonon_meV": 83}, "masses_of_one_band_and_valley_in_HSE06": {"electron": {"density_of_states": 1.8, "harmonic_mean": 1.8}, "hole": {"density_of_states": 2.5, "harmonic_mean": 1.7}}}, "notes_on_the_results": {"notes_with_values_in_HSE06_unless_they_name_another_method": ["This F_O–Y_Hf(0) lies 0.07 eV above the lowest that was found at that charge, which lies on site 2 of O's 4 kinds (2 Hf and 1 Zr at a mean 2.11 Å in the crystal). The level between the two charges' lowest states, which needs a change of site, is at 5.39 eV from the valence band's edge.", "F_O–Y_Hf(-1) is never the lowest charge (a negative U), by at least 0.01 eV: 0 and -2 are equal at 5.37 eV from the valence band's edge, though their lowest states and its own aren't all on one kind of site.", "In r²SCAN the level lies outside the gap, so one of the two charges would give up its carrier to a band."]}, "run_times": ["HSE06 relaxation and search for lower electronic states in our DFT code, 4 runs (144 atoms): 27 to 45 s each on one H100.", "HSE06 in our DFT code: both charges' relaxations, the points of both curves, and the searches for lower electronic states (144 atoms): 224 s on one H100.", "HSE06 relaxation of the perfect supercell, and band edges in the primitive cell, in our DFT code (144 atoms): 24 s on one H200.", "HSE06 electron–phonon couplings with the band edges in our DFT code (144 atoms): 110 s on one H100.", "DD-r²SCAN in our DFT code: both charges' relaxations, the points of both curves, and the searches for lower electronic states (144 atoms): 310 s on one H100.", "DD-r²SCAN relaxation of the perfect supercell, and band edges in the primitive cell, in our DFT code (144 atoms): 31 s on one H200.", "HISS in our DFT code: both charges' relaxations, the points of both curves, and the searches for lower electronic states (144 atoms): 379 s on one H100.", "HISS relaxation of the perfect supercell, and band edges in the primitive cell, in our DFT code (144 atoms): 34 s on one H200.", "r²SCAN in our DFT code: both charges' relaxations, the points of both curves, and the searches for lower electronic states (144 atoms): 1,032 s on 32 vCPUs (Intel Xeon 6975P-C).", "r²SCAN relaxation of the perfect supercell, and band edges in the primitive cell, in our DFT code (144 atoms): 30 s on 32 vCPUs (AMD EPYC)."]}